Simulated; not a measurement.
{"series": "Core levels after adsorption of fluorinating gases on bare amorphous InGaZnO₄", "what_changes": "the gas", "about": "These values are gathered from the members' own records, and the series may have further members that aren't given here. A pair of members is compared in the methods that have both. The methods disagree on it if two put it in opposite orders, each by more than any stated margin, and it's otherwise too close to tell if one is within that margin. Signs are counted likewise. A percentage is null where the mean size is within the margin. Agreement between methods doesn't show that they're right.", "quantities": [{"quantity": "F 1s binding energy from the clean face's vacuum level, in eV", "methods_and_checks": ["Plane-wave PAW DFT in VASP 6.6.1, as the difference of total energies with and without a core hole, corrected on a surface for the hole's periodic images. Each functional takes the same structure, which r²SCAN+rVV10 in our DFT code relaxed, mostly from a learned potential's proposal. Each element's binding energies are tied to one measured line, so the functionals' agreement on their size shows little, and it's their changes between members that test them. The runs have a frozen core, and on our test molecules r²SCAN's 2p shifts of Al, Si, P and S were on average 6 to 7% larger than all-electron PySCF's, by up to 0.6 eV, and some metals' were off by as large a share or more. A small shift whose initial- and final-state parts nearly cancel can be off by a larger one. A member with unlike atoms of an element gives the sort that its note names. Unless the quantity names an element, that atom can be of another element from one member to the next, as the one that binds comes first. Outside metals each face has its own zero, its vacuum level, so a change of binding energy between faces includes that of their potentials, and spectra wouldn't show it as it stands. Members can differ in their site and coverage, and their own records have the known errors."], "members": [{"member": "HF", "note": "1s of F in HF (which has no bond to the surface), bonded to H; its sort is unchecked against measurements", "r²SCAN": 690.79, "HSE06": 690.72, "PBEsol": 690.63}, {"member": "ClF3", "note": "1s of F in ClF3, bonded to Zn of the surface; its own record has a doubt; its sort is unchecked against measurements", "r²SCAN": 689.76, "HSE06": 689.7, "PBEsol": 689.76}, {"member": "XeF2", "note": "1s of F in XeF2, bonded to Xe, and to Ga of the surface; its own record has a doubt; its sort is unchecked against measurements. Its energy was slow to settle, probably as electrons drifted into a level that the hole pulls down, so every functional's value may include some or all of that transfer. Its values, but for PBEsol's, are from a second start, which stops sooner, with less transfer of electrons, and where a transfer is real the first may be the better.", "HSE06": 691.33, "PBEsol": 691.06}]}, {"quantity": "shift of the named atom's line from the free molecule's, in eV", "methods_and_checks": ["Plane-wave PAW DFT in VASP 6.6.1, as the difference of total energies with and without a core hole, corrected on a surface for the hole's periodic images. Each functional takes the same structure, which r²SCAN+rVV10 in our DFT code relaxed, mostly from a learned potential's proposal. Each element's binding energies are tied to one measured line, so the functionals' agreement on their size shows little, and it's their changes between members that test them. The runs have a frozen core, and on our test molecules r²SCAN's 2p shifts of Al, Si, P and S were on average 6 to 7% larger than all-electron PySCF's, by up to 0.6 eV, and some metals' were off by as large a share or more. A small shift whose initial- and final-state parts nearly cancel can be off by a larger one. A member with unlike atoms of an element gives the sort that its note names. Unless the quantity names an element, that atom can be of another element from one member to the next, as the one that binds comes first. Outside metals each face has its own zero, its vacuum level, so a change of binding energy between faces includes that of their potentials, and spectra wouldn't show it as it stands. Members can differ in their site and coverage, and their own records have the known errors."], "members": [{"member": "HF", "note": "1s of F in HF (which has no bond to the surface), bonded to H; counted from free HF's F bonded to H; its sort is unchecked against measurements", "r²SCAN": -3.52, "HSE06": -3.59, "PBEsol": -3.68}, {"member": "ClF3", "note": "1s of F in ClF3, bonded to Zn of the surface; counted from free ClF3's F bonded to Cl (the one at 692.36 eV in r²SCAN, 1.71 Å from its heavy neighbour); its own record has a doubt; its sort is unchecked against measurements", "r²SCAN": -2.6, "HSE06": -2.54, "PBEsol": -2.68}, {"member": "XeF2", "note": "1s of F in XeF2, bonded to Xe, and to Ga of the surface; counted from free XeF2's F bonded to Xe; its own record has a doubt; its sort is unchecked against measurements. Its energy was slow to settle, probably as electrons drifted into a level that the hole pulls down, so every functional's value may include some or all of that transfer. Its values, but for PBEsol's, are from a second start, which stops sooner, with less transfer of electrons, and where a transfer is real the first may be the better.", "HSE06": 0.11, "PBEsol": -0.41}]}, {"quantity": "shift from the substrate's own line, of a surface atom that the species has changed, in eV", "methods_and_checks": ["Plane-wave PAW DFT in VASP 6.6.1, as the difference of total energies with and without a core hole, corrected on a surface for the hole's periodic images. Each functional takes the same structure, which r²SCAN+rVV10 in our DFT code relaxed, mostly from a learned potential's proposal. Each element's binding energies are tied to one measured line, so the functionals' agreement on their size shows little, and it's their changes between members that test them. The runs have a frozen core, and on our test molecules r²SCAN's 2p shifts of Al, Si, P and S were on average 6 to 7% larger than all-electron PySCF's, by up to 0.6 eV, and some metals' were off by as large a share or more. A small shift whose initial- and final-state parts nearly cancel can be off by a larger one. A member with unlike atoms of an element gives the sort that its note names. Unless the quantity names an element, that atom can be of another element from one member to the next, as the one that binds comes first. Outside metals each face has its own zero, its vacuum level, so a change of binding energy between faces includes that of their potentials, and spectra wouldn't show it as it stands. Members can differ in their site and coverage, and their own records have the known errors."], "members": [{"member": "ClF3", "note": "2p3/2 of surface Zn bonded to 3 O, and to F of the species; its own record has a doubt; its sort is unchecked against measurements", "r²SCAN": 0.51, "HSE06": 0.52, "PBEsol": 0.49}, {"member": "XeF2", "note": "3d5/2 of surface In bonded to 4 O, and to F of the species; its sort is unchecked against measurements", "r²SCAN": -0.26, "HSE06": -0.3, "PBEsol": -0.17}], "agreement": {"margin": 0.1, "all methods": {"on_each_member's_sign": {"agree": 2, "disagree": 0}, "on_each_pair's_order": {"agree": 1, "disagree": 0}}, "HSE06 against r²SCAN": {"on_each_member's_sign": {"agree": 2, "disagree": 0}, "on_each_pair's_order": {"agree": 1, "disagree": 0}, "mean_difference": -0.015, "mean_absolute_difference_as_percent_of_the_mean_size": 6.5, "mean_absolute_difference_in_changes_between_members_as_percent_of_their_mean_size": 6.5}, "PBEsol against r²SCAN": {"on_each_member's_sign": {"agree": 2, "disagree": 0}, "on_each_pair's_order": {"agree": 1, "disagree": 0}, "mean_difference": 0.035, "mean_absolute_difference_as_percent_of_the_mean_size": 14.3, "mean_absolute_difference_in_changes_between_members_as_percent_of_their_mean_size": 14.3}}}]}